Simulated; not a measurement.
{"title": "K dissolved in NiSi₂", "series": ["Guests in NiSi₂, on the Ni site", "Guests in NiSi₂, on the Si site", "K in silicides, on a metal's site", "K in silicides, on a non-metal's site"], "method": "Plane-wave PAW DFT in our DFT code, in a neutral periodic cell of the ideal crystal, of fixed size, at 0 K, with no zero-point energy or spin–orbit coupling. The learned potential PET-MAD-S 1.6 proposed starting structures, and gives none of the values. r²SCAN relaxed them with quicker settings: a 2×2×2 k-mesh, a smearing of 0.2 eV, coarser grids, larger cores for a host's late metals, and plane waves that fade out around 390 eV. r²SCAN's energies are single points at those structures, on a 5×5×5 mesh (interpolated from a coarser one) with that cutoff at 510 eV and a search for lower electronic and magnetic states, and are extrapolated from a smearing of 0.1 eV to none. PBEsol, RPBE and optB86b-vdW gave single points on the coarse mesh, with spin only where r²SCAN has moments and with those structures stretched to each one's own lattice, and take r²SCAN's correction for the mesh.", "definitions": "A solution energy is that of putting one guest atom in the crystal, and is positive where that costs energy. The guest comes from body-centred cubic K. A removed host atom goes to a reservoir at either of two limits. Each is where the host meets that pure element (face-centred cubic Ni; diamond-cubic Si) or, if that comes first, where the other element's vacancies cost nothing. Each method has its own limits, which are named as in r²SCAN. These are outer bounds, which ignore antisites, the host's other compounds and any that the guest would form. A relaxation volume is by how much the defect would swell a free crystal, from the cell's pressure. The strain energy is roughly what that swelling would take off the solution energy, and hasn't been taken off. A route's highest saddle includes the making of any vacancy, and so is its activation energy in equilibrium, along its easiest direction. Routes and sites that aren't listed aren't compared, and may be lower.", "known_errors": "These solution energies haven't been checked against measurements. In compounds, activation energies were on average 51% off the measured ones, and 9 of 10 were too high. That misses our mark for the values. In tests, a final mesh 1.6 times as dense moved 9 solution energies by 0.03 eV on average (0.9% of their size, and 0.06 eV at most). Cells of twice the size moved 15 solution energies by 0.05 eV on average (1.4% of their size, and 0.19 eV at most). VASP in our DFT code's place moved 9 solution energies by 0.01 eV on average (0.3% of their size, and 0.03 eV at most).", "host": {"name": "NiSi₂", "structure": "fluorite", "space_group": "Fm-3m (225)", "r²SCAN lattice constants, Å": [5.386, 5.386, 5.386], "r²SCAN bulk modulus, GPa": 161, "supercell": "192 sites, at least 15.23 Å from their images", "formation energy, eV per atom": {"r²SCAN": -0.35, "PBEsol": -0.45, "RPBE": -0.31, "optB86b-vdW": -0.33}, "r²SCAN mean Bader charges, e": {"Ni": -0.97, "Si": 0.49}, "r²SCAN chemical potentials, in eV from the pure elements'": {"Ni-rich (where Si vacancies cost nothing)": {"Ni": -0.71, "Si": -0.17}, "Si-rich": {"Ni": -1.05, "Si": 0.0}}}, "sites": {"on the Ni site": {"solution energy, eV": {"against pure Ni": {"r²SCAN": 8.89, "PBEsol": 8.09, "RPBE": 7.81, "optB86b-vdW": 7.64}, "Ni-rich (where Si vacancies cost nothing)": {"r²SCAN": 8.18, "PBEsol": 8.09, "RPBE": 7.81, "optB86b-vdW": 7.64}, "Si-rich": {"r²SCAN": 7.85, "PBEsol": 6.74, "RPBE": 6.87, "optB86b-vdW": 6.66}}, "agreement": "r²SCAN, PBEsol, RPBE and optB86b-vdW put its value against pure Ni from 7.64 to 8.89 eV, a spread of 14% of r²SCAN's value.", "in r²SCAN": {"guest's nearest atoms' distances, Å": {"Ni": [2.8, 3.36, 3.36, 3.37, 3.37], "Si": [2.85, 2.85, 2.86, 2.86, 2.9, 2.9, 3.32, 3.32, 3.44, 3.44, 3.46, 3.46]}, "guest's Bader charge, e": 0.62, "guest's Bader volume, Å³": 14.6, "guest's moment, μB": 0.0, "relaxation volume, Å³": 23.5, "those distances in the perfect crystal, Å": {"Si": [2.33, 2.33, 2.33, 2.33, 2.33, 2.33, 2.33, 2.33]}, "guest's distance from the site, Å": 1.41, "largest move of a host atom, Å": 1.61, "strain energy of the fixed cell, eV": 0.11, "atoms around the guest (x y z from it, Å)": "Ni 1.99 0.00 1.96; Si -2.43 1.45 0.34; Si -2.43 -1.46 0.34; Si 0.37 1.43 -2.45; Si 0.37 -1.43 -2.45; Si 1.31 2.24 1.29; Si 1.31 -2.25 1.28; Si -2.14 1.34 -2.16; Si -2.14 -1.34 -2.16; Ni -0.99 2.71 1.71; Ni -1.00 -2.71 1.71; Ni 1.73 2.70 -1.02; Ni 1.73 -2.71 -1.02; Si 0.32 1.28 3.18; Si 0.32 -1.28 3.18; Si 3.20 1.28 0.30; Si 3.20 -1.28 0.30"}}, "on the Si site": {"solution energy, eV": {"against pure Si": {"r²SCAN": 4.43, "PBEsol": 4.41, "RPBE": 4.4, "optB86b-vdW": 3.94}, "Ni-rich (where Si vacancies cost nothing)": {"r²SCAN": 4.26, "PBEsol": 3.73, "RPBE": 3.93, "optB86b-vdW": 3.45}, "Si-rich": {"r²SCAN": 4.43, "PBEsol": 4.41, "RPBE": 4.4, "optB86b-vdW": 3.94}}, "agreement": "r²SCAN, PBEsol, RPBE and optB86b-vdW put its value against pure Si from 3.94 to 4.43 eV, a spread of 11% of r²SCAN's value.", "in r²SCAN": {"guest's nearest atoms' distances, Å": {"Ni": [2.55, 2.55, 2.55, 2.56], "Si": [2.81, 2.81, 2.81, 2.81, 2.81, 2.81]}, "guest's Bader charge, e": 0.54, "guest's Bader volume, Å³": 12.9, "guest's moment, μB": 0.0, "relaxation volume, Å³": 15.9, "those distances in the perfect crystal, Å": {"Ni": [2.33, 2.33, 2.33, 2.33], "Si": [2.69, 2.69, 2.69, 2.69, 2.69, 2.69]}, "guest's distance from the site, Å": 0.0, "largest move of a host atom, Å": 0.22, "strain energy of the fixed cell, eV": 0.05, "atoms around the guest (x y z from it, Å)": "Ni -1.48 1.47 1.47; Ni 1.47 -1.48 1.47; Ni 1.47 1.47 -1.48; Ni -1.48 -1.48 -1.48; Si 0.00 0.00 2.81; Si 0.00 2.81 0.00; Si 2.81 0.00 0.00; Si -2.81 0.00 0.00; Si 0.00 -2.81 0.00; Si 0.00 0.00 -2.81"}}}, "compared": {"Ni-rich (where Si vacancies cost nothing)": {"lowest of these sites": {"r²SCAN": "Si site", "PBEsol": "Si site", "RPBE": "Si site", "optB86b-vdW": "Si site"}, "each route's highest saddle over the guest on its lowest site, or in a pair with a vacancy where that lies lower, eV": {"by Si vacancies": {"r²SCAN": 2.44, "PBEsol": 2.27, "RPBE": 2.18, "optB86b-vdW": 2.17}}, "such a pair's depth under the lowest site, with its vacancy paid for and with no clusters, eV": {"on Si sites": {"r²SCAN": 1.97, "PBEsol": 1.79, "RPBE": 1.73, "optB86b-vdW": 1.73}}}, "Si-rich": {"lowest of these sites": {"r²SCAN": "Si site", "PBEsol": "Si site", "RPBE": "Si site", "optB86b-vdW": "Si site"}, "each route's highest saddle over the guest on its lowest site, or in a pair with a vacancy where that lies lower, eV": {"by Si vacancies": {"r²SCAN": 2.44, "PBEsol": 2.27, "RPBE": 2.18, "optB86b-vdW": 2.17}}, "such a pair's depth under the lowest site, with its vacancy paid for and with no clusters, eV": {"on Si sites": {"r²SCAN": 1.8, "PBEsol": 1.11, "RPBE": 1.26, "optB86b-vdW": 1.24}}}}, "run_times": ["r²SCAN relaxation of the perfect supercell, in our DFT code (192 atoms): 103 s on 16 vCPUs (AMD EPYC).", "r²SCAN single points at the full cutoff, on the fine mesh with a search for lower electronic states, and on the coarse mesh, in our DFT code, 3 runs (192 atoms): 67 to 72 s each on one H100.", "single points in PBEsol, RPBE, optB86b-vdW, in our DFT code, 3 runs (192 atoms): 13 s each on one H100.", "relaxations of a reference crystal or molecule in each functional, in our DFT code, 8 runs (1 to 8 atoms): 6 to 19 s each on 8 vCPUs (AMD EPYC).", "a search for single sites' forms with the learned potential PET-MAD-S 1.6, which only proposes structures, 2 runs (192 atoms): 111 to 150 s each on 8 vCPUs (Intel Xeon).", "r²SCAN relaxations of one site, in our DFT code, 2 runs (192 atoms): 164 to 231 s each on 8 vCPUs (AMD EPYC 9755)."]}